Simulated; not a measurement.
{"formula": "SrSn(AsO4)2", "space_group": "P-3", "property": "Bader charges", "method": {"name": "r²SCAN, with Bader's analysis of the density", "program": "our DFT code", "known_error": "In our tests on over 100 crystals, our DFT code's and VASP's mean charges of an element differed by 0.01 e in the median, and by about 0.3 e at most, in perchlorates, where our DFT code's match a calculation with all the electrons."}, "notes": ["A Bader charge is not an oxidation state: in a salt it's usually smaller, and in an alloy it also counts how the atoms share the space.", "Our own script averages the atoms' charges, and gives any maximum of the density on a bond between two like atoms of a non-metal or metalloid to those atoms.", "The values leave out spin–orbit coupling.", "The remaining notes are on the crystal's structure and ground state.", "The gap in r²SCAN is typically 20 to 30% too narrow, by our tests."], "structure": {"cell": {"a": 5.056, "c": 7.493}, "sites": [["Sr", "1a", 0, 0, 0], ["Sn", "1b", 0, 0, 0.5], ["As", "2d", "1/3", "2/3", 0.2568], ["O", "2d", "1/3", "2/3", 0.0361], ["O", "6g", 0.0376, 0.3284, 0.3271]], "relaxed_in": "r²SCAN", "starting_structure": "a calculated one from the Alexandria database"}, "values": {"mean_charges_e": {"Sr": 1.72, "Sn": 2.69, "As": 2.84, "O": -1.26}, "mean_basin_volumes_Å3": {"Sr": 18.1, "Sn": 9.6, "As": 7.7, "O": 15.3}}, "ground_state": {"method": "r²SCAN", "program": "our DFT code", "energy_above_hull_meV_per_atom": 56, "magnetic_order": "none"}, "run_times": {"this_property": ["Our DFT code, r²SCAN single point with Bader charges (12 atoms, 288 k-points): 19 s on 4 vCPUs (AMD EPYC)."]}}